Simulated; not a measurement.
{"formula": "BaCoP", "space_group": "Cmce", "property": "orbital make-up of the electronic states", "method": {"name": "r²SCAN, with Löwdin's projections of the states", "program": "our DFT code", "known_error": "In our tests on 61 crystals, our DFT code and VASP agreed within 0.05 eV on a centre and 1 point on a share nine times in ten, but another choice of orbitals often changes a share by 10 to 60% of itself, and typically moves a centre by 0.1 eV, or by 0.3 for an early metal's d and 0.7 for a metal's p."}, "notes": ["Our DFT code projects the states on free atoms' orbitals, made orthogonal by Löwdin's method, and our own script averages over energy, so counts and shares are approximate.", "A shell's centre is the mean energy of the middle 80% of its filled states, over all its element's atoms, and its marks are the means around their 10% and 90% points. Its count includes its share of the bonds, so a formally empty shell has one too.", "Energies are from the Fermi level, and states are counted down to −12 eV, or −17 for Ba 5p and P 3p. A shell may have gaps between its marks, so its centre is a mean and needn't be a level. Weight in a distant band can pull a mark far out, and the centre too.", "Densities of states are of both spins, and are converged to about 5%, except beside narrow peaks and in dips. Those at the Fermi level are averaged over about 0.1 eV, so beside a steep edge they take in its tail.", "The rest of the states lies in shells that aren't named, such as most elements' outer s, or in no orbital, as between the atoms. Most metals' empty p shells aren't projected on, so their neighbours' counts and shares take in part of that weight.", "The empty d shell of Ba is projected on for the shares, and not for the counts.", "The d shell of Ba is wide enough to take in part of the neighbours' states, so its weight at the Fermi level can be too high.", "These states are calculated without spin–orbit coupling, which would split Ba 5p.", "The remaining notes are on the crystal's structure and ground state.", "r²SCAN puts the magnetic metals Cr, Fe and Co too low in energy beside many of their compounds, so one that has been made can seem unstable, most of all where that element is among its competing phases.", "r²SCAN can give a metal moments that are too large, or that the real one lacks, and can choose the wrong order."], "caution": "The crystal's structure or ground state is in some doubt; see the notes after the results.", "values": {"filled_shells": {"Ba 5p": {"electrons_per_atom": 6.0, "centre_eV": -13.81, "lower_mark_eV": -14.3, "upper_mark_eV": -12.9}, "Co 3d": {"electrons_per_atom": 8.0, "centre_eV": -1.87, "lower_mark_eV": -4.0, "upper_mark_eV": -0.7}, "P 3p": {"electrons_per_atom": 4.3, "centre_eV": -3.47, "lower_mark_eV": -5.2, "upper_mark_eV": -1.2}}, "states_at_the_fermi_level_per_eV_per_atom": 0.34, "mean_states_per_eV_per_atom_in_ranges_from_the_fermi_level": {"−1.5 to 0 eV": 0.99, "−0.3 to 0 eV": 0.38, "0 to 0.3 eV": 0.35, "0 to 1.5 eV": 0.51}, "shares_at_the_fermi_level_percent": {"Co 3d": 44, "Ba 5d": 28, "P 3p": 18, "the rest": 10}, "states_at_the_fermi_level_per_eV_per_atom_of_its_element": {"Ba 5d": 0.28, "Co 3d": 0.45, "P 3p": 0.18}}, "structure": {"cell": {"a": 9.925, "b": 7.383, "c": 7.366}, "sites": [["Ba", "8d", 0.1852, 0, 0], ["Co", "8f", 0, 0.1184, 0.3806], ["P", "8f", 0, 0.1733, 0.6727]], "relaxed_in": "r²SCAN", "starting_structure": "a calculated one from the Open Quantum Materials Database"}, "ground_state": {"method": "r²SCAN", "program": "our DFT code", "energy_above_hull_meV_per_atom": 34, "magnetic_order": "antiferromagnetic"}, "repeats": [{"of": "the analysis of the shells", "report": ["Our own script projected VASP's r²SCAN states of our DFT code's structure on free atoms' orbitals, made orthogonal by Löwdin's method, so counts and shares are approximate.", "Filled states per atom, of the shells that this analysis covers, with their centre, and in brackets their mean energies around the 10% and the 90% mark: Ba 5p, 6.0 electrons at −13.81 eV (−14.33 to −12.91); Co 3d, 8.0 electrons at −1.88 eV (−4.00 to −0.65); P 3p, 4.3 electrons at −3.47 eV (−5.25 to −1.23).", "Energies are from the Fermi level, and states are counted down to −12 eV, or −17 for Ba 5p and P 3p. A shell may have gaps between its marks, and a little weight in a distant band can pull either one far out."]}, {"of": "the analysis of the Fermi level", "report": ["Our own script projected VASP's r²SCAN states of our DFT code's structure on free atoms' orbitals, made orthogonal by Löwdin's method, so counts and shares are approximate.", "States at the Fermi level, per eV and per atom of each element: Ba 5d 0.279, Co 3d 0.441 and P 3p 0.180. So the states there are 28% Ba 5d, 44% Co 3d, 18% P 3p and 10% in other orbitals. The d shell of Ba is wide enough to take in part of its neighbours' states, so its share can be too high.", "All the states, of both spins, per eV and atom: 0.335 at the Fermi level. Below it they average 0.375 over 0.3 eV and 0.985 over 1.5 eV, and above it 0.347 and 0.511.", "Within 1.5 eV of the Fermi level, and averaged over about 0.1 eV, that density is highest (1.77) at −1.25 eV, and stays above half of that from −2.08 to −1.02 eV, which reaches beyond those 1.5 eV. It is lowest (0.23) at +0.65 eV."]}], "notes_on_the_results": {"notes": ["Within 1.5 eV of the Fermi level the density of states, per eV and atom and averaged over about 0.1 eV, is highest (1.78) at −1.25 eV. It stays above half of that from −2.08 to −1.02 eV, which reaches beyond those 1.5 eV. Within 1.5 eV of the Fermi level it is lowest (0.22) at +0.65 eV.", "The remaining notes are on the crystal's structure and ground state.", "In its magnetic order, a distortion strains the crystal by up to 0.3% and shifts atoms by up to 0.01 Å, which is averaged out in the structure that is given."]}, "run_times": {"this_property": ["Our DFT code, r²SCAN single point with density of states, 2 runs (24 atoms, 96 k-points, 539-point k-mesh for the density of states, spin-polarised): 7.9 min each on 16 vCPUs (AMD EPYC).", "Of these, the runs added for the analysis of the shells (methods run: r²SCAN) used 2.1 vCPU-hours.", "Of these, the runs added for the analysis of the Fermi level (methods run: r²SCAN) used 2.1 vCPU-hours.", "A calculation may also rest on runs that weren't added for it."]}}